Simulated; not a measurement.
{"formula": "LaCuC", "space_group": "C2/m", "property": "Bader charges", "method": {"name": "r²SCAN, with Bader's analysis of the density", "program": "our DFT code", "known_error": "In our tests on over 100 crystals, our DFT code's and VASP's mean charges of an element differed by 0.01 e in the median, and by about 0.3 e at most, in perchlorates, where our DFT code's match a calculation with all the electrons."}, "notes": ["A Bader charge is not an oxidation state: in a salt it's usually smaller, and in an alloy it also counts how the atoms share the space.", "Our own script averages the atoms' charges, and gives any maximum of the density on a bond between two like atoms of a non-metal or metalloid to those atoms.", "Electrons between the atoms, as in an electride, count as an atom's unless the density has a maximum there."], "values": {"mean_charges_e": {"La": 1.63, "Cu": -0.6, "C": -1.03}, "mean_basin_volumes_Å3": {"La": 22.0, "Cu": 19.6, "C": 15.0}}, "structure": {"cell": {"a": 7.521, "b": 4.016, "c": 7.728, "beta": 104.04}, "sites": [["La", "4i", 0.0812, 0, 0.288], ["Cu", "4i", 0.3399, 0, 0.0059], ["C", "4i", 0.415, 0, 0.4517]], "relaxed_in": "r²SCAN", "starting_structure": "a calculated one from the Alexandria database"}, "ground_state": {"method": "r²SCAN", "program": "our DFT code", "energy_above_hull_meV_per_atom": 28, "magnetic_order": "none"}, "run_times": {"this_property": ["Our DFT code, r²SCAN single point with Bader charges (6 atoms, 768 k-points): 24 s on 4 vCPUs (AMD EPYC)."]}}